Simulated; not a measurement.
{"step": "SiCl2I2* → SiClI2* + Cl*", "face": "TiSi(210)", "about": "Part of a network of reactions for the thermal atomic layer deposition of TiSi on itself. The slab was cut from the crystal at rev-vdW-DF2's lattice (a = 6.520, b = 3.632, c = 4.994 Å), and is 8.2 Å thick, with its lowest 56% of atoms held and Si outermost. In rev-vdW-DF2 it had the lowest surface energy of 38 endings of 9 low-index faces that aren't polar, each in its smallest cell, at chemical potentials midway between those of the film's equilibria with its two neighbouring solids. In rev-vdW-DF2's tests of this slab with Cl, CO and an adatom, a finer k-mesh than the energies' moved an energy of adsorption by up to 0.005 eV (0.3%), a wider cell (where the site was the same) by 0.006 eV (0.4%), and more held layers by 0.03 eV (1.6%), where the percentages are of those energies' mean size.", "method": "Plane-wave PAW DFT in our DFT code. rev-vdW-DF2 made the structures and vibrations, from starts that learned potentials proposed, and r²SCAN+rVV10, optB88-vdW and RPBE are single points on those structures. optB88-vdW is close kin to rev-vdW-DF2, so their agreement shows little, and RPBE has no dispersion, so it binds large fragments too weakly. A star marks what is adsorbed. Each fragment is alone in its cell on a clean face, where a film that grows is crowded and rough. Energies are electronic, with no zero-point energy unless they say so. The slab is Ti32Si32, with its lowest 36 atoms held, in a cell of 0.97 nm² by 25 Å, with a dipole correction. Its k-mesh is 2×2 shifted for structures and 3×3 shifted for energies, which are extrapolated from a Gaussian smearing of 0.2 eV. Each energy had a search for lower electronic states. rev-vdW-DF2's also tested for a magnet, and the other methods have spin only where it found one. Wavenumbers are with the slab held still, so by the reduced mass the stretch of a bond to one of its atoms is too low, by up to about half where that atom is much the lighter. Reactants and products are each at their lowest found, and apart, from runs that aren't among those timed here. For a metal complex that any cycle doses, a whole silane, H2, O2, O3 and N2O, that is only among the forms in which it lands from the gas. Free molecules and solids were relaxed in rev-vdW-DF2 too, in cells and meshes of their own, and each method has one cutoff for them and the slab. Atoms count as bonded within 1.22 times the sum of their covalent radii plus 0.1 Å, and hollows of different stacking aren't told apart.", "search": "The learned potential PET-MAD began 18 scans and 40 guesses with the bonds half made, and refined the lowest, which it also tried at 24 other places. Another learned potential climbed from 32 copies of the lowest tops. DFT tried 2 of the lowest paths, and a lower one may exist. Moves between sites and conformers are taken to be faster than the step. One calculator jumped between all these structures, which is the likely cause of any warning on its trajectory's energy.", "known_errors": ["Against 15 barriers of small molecules on Ru, Rh, Ir and NiAl, derived from measurements (three are those of functionals that match molecular beams, one of them RPBE), the mean absolute error was 0.41 eV (46% of the mean size) in rev-vdW-DF2, 0.50 (55%) in r²SCAN+rVV10, 0.35 (39%) in optB88-vdW and 0.16 (18%) in RPBE. On average rev-vdW-DF2 put the 7 from the gas 0.56 eV (77%) too low, the 5 splittings on the surface 0.29 eV (31%) too low and the 3 recombinations 0.28 eV (22%) too high. In rev-vdW-DF2, 29 differences between them of over 0.2 eV (0.87 on average) were 58% off, and 86% had the right sign. So rev-vdW-DF2 missed our pass mark (0.2 eV and 25%, with differences under 50% off and 85% right in sign). RPBE met it. Trends between faces are barely tested. No measured case had a halogen, a precursor or a large ligand, or was on Mo or a silicide.", "A random 162 steps were searched again on PET-MAD alone, about three times as hard and from another seed. In rev-vdW-DF2 its top was over 0.1 eV lower (about 14% of a typical barrier) in 24, and that much higher in 11. Only 10 of the lower ones were converged saddles that lead to the products, and those were at most 0.5 eV lower.", "As a test of the program alone, VASP made r²SCAN+rVV10 single points on the same structures for 1099 steps of smaller fragments without spin. Its barriers differed from our DFT code's by a mean 0.004 eV (0.6% of their mean size), and by at most 0.03."], "outcome": "In DFT a rough band between a minimum of the reactants and one of the products showed no saddle above both, so the top is the highest minimum on it.", "top_above_the_reactants_eV": {"rev-vdW-DF2": 0.19, "r²SCAN+rVV10": 0.28, "optB88-vdW": 0.15, "RPBE": 0.14, "range": "0.14 eV, 74% of their mean size (0.13 eV without RPBE)"}, "top_above_the_free_molecule_eV": {"rev-vdW-DF2": -1.9, "r²SCAN+rVV10": -1.66, "optB88-vdW": -1.98, "RPBE": -0.37, "range": "1.61 eV, 109% of their mean size (0.32 eV without RPBE)", "signs": "agree"}, "reaction_energy_eV": {"rev-vdW-DF2": -0.83, "r²SCAN+rVV10": -0.83, "optB88-vdW": -0.87, "RPBE": -0.93, "range": "0.10 eV, 12% of their mean size (0.04 eV without RPBE)", "signs": "agree"}, "rates": {"about": "By transition-state theory, at kT/h over the highest in free energy of the top and the two sides, with no tunnelling, diffusion or count of equivalent paths. Where two fragments meet, a constant is per site, and is to be multiplied by both coverages. The adsorbate's atoms vibrate harmonically on a rigid slab, with imaginary modes and those under 50 cm⁻¹ raised to that, which understates the entropy of what is loosely bound.", "°C": [200, 300, 400], "forward": {"rev-vdW-DF2_zero_point_change_to_the_top_eV": -0.02, "rev-vdW-DF2_prefactor_over_the_top_at_300_°C_per_s": "3.8e+13", "log10_rate_constant_per_s": {"rev-vdW-DF2": [11.6, 12.0, 12.3], "r²SCAN+rVV10": [10.7, 11.3, 11.7], "optB88-vdW": [12.0, 12.4, 12.6], "RPBE": [12.2, 12.5, 12.8], "range": [1.5, 1.2, 1.1], "range_without_RPBE": [1.3, 1.1, 0.9]}}, "backward": {"rev-vdW-DF2_zero_point_change_to_the_top_eV": -0.01, "rev-vdW-DF2_prefactor_over_the_top_at_300_°C_per_s": "1.8e+13", "log10_rate_constant_per_s": {"rev-vdW-DF2": [2.3, 4.3, 5.7], "r²SCAN+rVV10": [1.5, 3.6, 5.1], "optB88-vdW": [2.4, 4.4, 5.8], "RPBE": [1.9, 4.0, 5.4], "range": [0.9, 0.8, 0.7], "range_without_RPBE": [0.9, 0.8, 0.7]}}, "from_the_gas": {"about": "Of an ideal gas that is trapped at every collision, and then either leaves or takes this step, on 15 sites a nm².", "collisions_per_site_and_s_at_10_Pa": [4300.0, 3900.0, 3600.0], "log10_chance_per_collision": {"rev-vdW-DF2": [0.0, 0.0, 0.0], "r²SCAN+rVV10": [0.0, 0.0, 0.0], "optB88-vdW": [0.0, 0.0, 0.0], "RPBE": [-0.4, -0.7, -0.9], "range": [0.4, 0.7, 0.9], "range_without_RPBE": [0.0, 0.0, 0.0]}}}, "in_rev-vdW-DF2": {"apart": {"SiCl2I2*": "Cl to 1 Ti; Si to 1 Si; I to 1 Ti; I to 1 Si and 2 Ti", "Cl*": "Cl to 1 Ti", "SiClI2*": "Si to 1 Ti; I to 1 Ti (×2)"}, "along_the_path": {"before": {"eV_against_the_top_on_the_structures_mesh": 0.0, "parting_Si2–Cl3_Å": 2.45, "bonded": "Si to 1 Si; Cl to 1 Ti; I to 2 Ti; I to 1 Ti"}, "top": {"eV_against_the_top_on_the_structures_mesh": 0.0, "parting_Si2–Cl3_Å": 2.45, "bonded": "Si to 1 Si; Cl to 1 Ti; I to 2 Ti; I to 1 Ti"}, "after": {"eV_against_the_top_on_the_structures_mesh": -0.18, "parting_Si2–Cl3_Å": 3.64, "bonded": "Si to 1 Si; Cl to 1 Ti; I to 1 Ti (×2)"}}, "at_the_top": {"bonds_to_the_slab_Å": {"Si2–Si(s)": [2.53], "Cl3–Ti(s)": [2.42], "I4–Ti(s)": [2.91, 3.18], "I5–Ti(s)": [2.78]}, "own_bonds_Å": {"Cl1–Si2": 2.12, "Si2–Cl3": 2.45, "Si2–I4": 2.85, "Si2–I5": 2.82}, "bader_charge_e": -0.96, "bader_charges_e": {"Cl1": -0.7, "Si2": 1.18, "Cl3": -0.63, "I4": -0.4, "I5": -0.41}, "work_function_eV": {"clean": 4.59, "with_it": 5.16}, "d_band_centre_of_the_bonded_atoms_when_clean_eV": 1.02, "largest_move_of_a_slab_atom_Å": 0.2, "wavenumbers_cm-1": "18 23 46 52 62 71 86 89 94 124 147 160 205 253 461", "structure_Å": "Cl1 0.00 0.00 4.59; Si2 0.22 0.00 2.48; Cl3 -1.90 -1.17 2.18; I4 -0.29 2.78 2.10; I5 3.00 -0.47 2.50; Si(s) 0.39 -0.32 -0.02; Ti(s) -1.95 -1.38 -0.23; Ti(s) -1.24 1.81 -0.78; Ti(s) 0.67 4.11 -0.30; Ti(s) 3.05 -0.26 -0.27"}}, "notes": ["Another path has a saddle in rev-vdW-DF2, at +0.23 eV from this top."], "doubts": ["Some of these results are doubtful; see the notes after them."], "notes_on_the_results": {"doubts": ["On PET-MAD the molecule broke as it landed in 26 of 112 tries, so it probably also has a faster way to split than this one."]}, "run_times": ["a search for a fragment's poses with the learned potential PET-MAD (69 atoms): 836 s on 16 vCPUs (Intel Xeon).", "a search for a step's saddles with the learned potential PET-MAD (69 atoms): 613 s on 16 vCPUs (AMD EPYC).", "rev-vdW-DF2 search for a saddle and its ends in our DFT code, with the learned potential PET-MAD choosing the steps (69 atoms): 949 s on 16 vCPUs (Intel Xeon).", "rev-vdW-DF2 relaxation of a slab in our DFT code (64 atoms): 52 s on 16 vCPUs (Intel Xeon).", "rev-vdW-DF2 single point on a slab in our DFT code, with a search for lower electronic states, 3 runs (64 to 69 atoms): 60 to 249 s each on 16 vCPUs (AMD EPYC, Intel Xeon).", "r²SCAN+rVV10 single point on a slab in our DFT code, with a search for lower electronic states, 2 runs (64 to 69 atoms): 170 to 346 s each on 16 vCPUs (AMD EPYC, Intel Xeon).", "optB88-vdW single point on a slab in our DFT code, with a search for lower electronic states, 2 runs (64 to 69 atoms): 33 to 72 s each on 16 vCPUs (AMD EPYC, Intel Xeon).", "RPBE single point on a slab in our DFT code, with a search for lower electronic states, 2 runs (64 to 69 atoms): 22 to 32 s each on 16 vCPUs (AMD EPYC, Intel Xeon).", "searches for saddles and their ends with a learned potential, and not DFT (69 atoms): 17 s on one shared H100.", "rev-vdW-DF2 force constants of an adsorbate by finite differences in our DFT code (69 atoms): 816 s on 16 vCPUs (Intel Xeon)."]}